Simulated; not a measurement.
{"formula": "Ti5Sn3Si", "space_group": "P6_3/mcm", "property": "Mössbauer parameters", "of": {"nucleus": "119Sn"}, "method": {"name": "r²SCAN", "program": "dft", "known_error": "In our tests its isomer shifts missed 27 measured ones by 0.12 mm/s on average, and its splittings were typically a quarter off, and too large for tin(II)."}, "notes": ["The parameters are for atoms at rest. Velocities are for the γ ray of 23.87 keV. The splitting has the sign of eQVzz, for the excited level's tabulated quadrupole moment Q of −132 mb (Stone, IAEA, INDC(NDS)-0833, 2021).", "The isomer shift is against CaSnO₃ or SnO₂, from the density at the nucleus by a straight line that is fitted to the measured shifts of 27 sites. How well it ranks similar crystals hasn't been tested.", "Spin–orbit coupling is left out, which can move the gradients at and beside Sn. In our tests it moved some heavy elements' by next to nothing, and Bi's in Bi₂Se₃ by over half."], "structure": {"cell": {"a": 8.209, "c": 5.506}, "sites": [["Ti", "4d", "1/3", "2/3", 0], ["Ti", "6g", 0.2579, 0, 0.25], ["Sn", "6g", 0.6056, 0, 0.25], ["Si", "2b", 0, 0, 0]], "relaxed_in": "r²SCAN", "starting_structure": "a guess, made by putting other elements into another crystal's structure, and relaxing or resizing it with learned potentials"}, "values": {"sites": {"Sn": {"isomer_shift_mm_per_s": 1.71, "quadrupole_splitting_mm_per_s": 1.1, "Vzz_1e21_V_per_m2": -12.6, "asymmetry": 0.53, "Vzz_axis": "at right angles to c"}}}, "ground_state": {"method": "r²SCAN", "program": "dft", "energy_above_hull_meV_per_atom": 0, "magnetic_order": "none"}, "notes_on_the_results": {"notes": ["By Löwdin's projections, Sn's valence shell holds 1.38 s and 3.19 p electrons, of which the p orbital along the axis of Vzz holds 1.17 electrons, and the two across it 1.01 each on average. These counts move charge from anions to cations, so they compare only between sites with like neighbours, and to about 0.03 electron. In our tests an imbalance of under 0.2 electron followed the gradient poorly. In a few test crystals an s electron was worth about +3.6 mm/s of shift, and a p electron −0.4."]}, "run_times": {"this_property": ["r²SCAN single point with electric field gradients (18 atoms, 768 k-points): 17 s on 16 vCPUs (Intel Xeon).", "r²SCAN single point with electric field gradients (18 atoms, 324 k-points): 47 s on 4 vCPUs (Intel Xeon).", "r²SCAN single point (18 atoms, 324 k-points): 65 s on 4 vCPUs (Intel Xeon).", "Together these used 12 vCPU-minutes."]}}